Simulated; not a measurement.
{"formula": "ScAlIrO6", "space_group": "P-31c", "property": "effective masses", "method": {"name": "r²SCAN without spin–orbit coupling or phonons, as the bare bands' conductivity masses, averaged over each edge's carriers at 300 K", "program": "The DFT code and BoltzTraP2 26.3.1"}, "notes": ["A carrier's mass is the harmonic mean over directions.", "The distance to the next band is the least at one k-point, among the states within 0.1 eV of the edge.", "The masses are averaged over magnetic domains.", "Spin–orbit coupling on its heavy atoms can change the masses markedly.", "The moments are held in their order, which a real crystal may have lost at 300 K. Another order, even of nearly the same energy, can halve or double a heavy mass.", "The magnetic cell is 4 times as large as the crystal's primitive cell. That folds the bands, so the next band can be the same one, brought from another wavevector.", "The remaining notes are on the crystal's structure and ground state.", "With spin–orbit coupling a gap in r²SCAN is usually too narrow, so it needn't be nearer the real one than the gap without.", "The magnetic orders were compared without spin–orbit coupling, which is strong on Ir, and can change which is lowest.", "r²SCAN can choose the wrong magnetic order, or give one to a crystal that really has none."], "caution": "Some of these results are doubtful; see the notes after them.", "values": {"electron_mass_mₑ": 7.7, "electron_masses_by_direction_mₑ": {"in the ab plane": 8.0, "along c": 7.3}, "electron_density_of_states_mass_mₑ": 7.3, "effective_density_of_conduction_states_at_300_K_per_cm3": 5e+20, "distance_to_the_next_conduction_band_of_its_spin_eV": 0.0, "hole_mass_mₑ": 10, "hole_masses_by_direction_mₑ": {"in the ab plane": 12, "along c": 7.5}, "hole_density_of_states_mass_mₑ": 13, "effective_density_of_valence_states_at_300_K_per_cm3": 1.1e+21, "distance_to_the_next_valence_band_of_its_spin_eV": 0.0}, "structure": {"cell": {"a": 4.949, "c": 9.062}, "sites": [["Sc", "2b", 0, 0, 0], ["Al", "2c", "1/3", "2/3", 0.25], ["Ir", "2d", "2/3", "1/3", 0.25], ["O", "12i", 0.005, 0.3534, 0.1365]], "relaxed_in": "r²SCAN", "starting_structure": "a calculated one from the Alexandria database"}, "ground_state": {"method": "r²SCAN", "program": "dft", "energy_above_hull_meV_per_atom": 56, "magnetic_order": "antiferromagnetic", "kind_of_order_is_decided_in_this_method": false}, "notes_on_the_results": {"notes": ["The gap of these bands, 0.66 eV, is well under HSE06's, 1.74, so their edges may be other states than the real ones, or have other shapes.", "The remaining notes are on the crystal's structure and ground state.", "The magnetic order is undecided, since the states that were compared may fill their orbitals differently.", "The ground state's band edges weren't searched for again with spin–orbit coupling, so its gap with that may be too wide.", "Without a U, the gap in r²SCAN of a compound with moments on an open d shell can be several times too narrow."], "on_the_method": {"known_error": "We have no test on magnets or on bands as narrow as its electrons' and holes', whose masses depend strongly on the functional, and whose real carriers often hop as small polarons."}}, "run_times": {"this_property": ["r²SCAN single point with band energies, 9 runs (72 atoms, 64 k-points, spin-polarised): from 76 s (bands at 1 k-point) to 10 min (bands at 160 k-points) on 16 vCPUs (AMD EPYC), summing to 41 min.", "BoltzTraP2, band interpolation and Boltzmann transport (72 atoms, 42 bands, 428 irreducible k-points): 9 s on 4 vCPUs (AMD EPYC).", "Together these used 11 vCPU-hours."]}}